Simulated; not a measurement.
{"formula": "NaBrF4", "space_group": "I4/mcm", "property": "relaxed structure and formation energy", "method": {"name": "r²SCAN", "program": "dft", "known_error": "On oxides and halides in our tests, it missed measured formation enthalpies by 0.07 eV per atom and volumes by 1% on average. Its competing phases and elements may have used any of our builds. Put on one zero, their energies agreed within 0.13 meV per atom in nine of ten, but about one magnetic run in fifty ended in another state."}, "notes": ["A learned potential took the relaxation's first steps, and DFT finished it. No distortion of lower symmetry was looked for, except any that an order of spins or orbitals brings, so the crystal may be unstable against one.", "The hull is built from a list of measured and predicted phases of these elements, in the same method. Most of those were relaxed by a learned potential and then loosely by DFT, which in a few left the potential's cell as it was.", "The formation energy is relative to bcc Na, solid Br₂ and F₂ molecules.", "The relaxed crystal is itself among the listed phases, one from the Materials Project.", "The gap of a halide in r²SCAN is typically 25 to 35% too narrow, by our tests."], "values": {"formation_energy_eV_per_atom": -1.676, "energy_above_hull_meV_per_atom": 0, "cohesive_energy_eV_per_atom": 2.66, "band_gap_eV": 3.55, "gap_is_direct": true, "least_direct_gap_eV": 3.55, "density_g_per_cm3": 3.5, "volume_Å3_per_atom": 14.16, "magnetic_order": "none", "dimensions_of_bonding": 3, "is_polar": false, "nearest_neighbours_Å": {"Br–F": 1.92, "Na–F": 2.46}, "neighbours": {"Na": "8 F at 2.46 Å [NaF₈ square antiprism]", "Br": "4 F at 1.92 Å [BrF₄ square]", "F": "1 Br at 1.92 Å and 2 Na at 2.46 Å"}, "lowest_mixture_of_other_formulas": [{"formula": "NaBrF6", "space_group": "R-3", "share_of_atoms": 0.667, "formation_energy_eV_per_atom": -1.502, "structure_is_from": "our own calculations"}, {"formula": "NaBrF2", "space_group": "R-3m", "share_of_atoms": 0.333, "formation_energy_eV_per_atom": -1.783, "structure_is_from": "OQMD"}], "energy_above_that_mixture_meV_per_atom": -80}, "structure": {"cell": {"a": 5.735, "c": 10.331}, "sites": [["Na", "4a", 0, 0, 0.25], ["Br", "4d", 0, 0.5, 0], ["F", "16l", 0.1656, 0.6656, 0.1326]], "relaxed_in": "r²SCAN", "before_relaxation": {"source": "a calculated one from the Materials Project", "space_group": "I4/mcm", "cell": {"a": 5.686, "c": 10.323}, "sites": [["Na", "4a", 0, 0, 0.25], ["Br", "4d", 0, 0.5, 0], ["F", "16l", 0.1668, 0.6668, 0.133]]}}, "notes_on_the_results": {"notes": ["Through its 8 F, Na shares edges with 4 Na, and corners with 8 Br. Through its 4 F, Br shares corners with 8 Na.", "Learned potentials relaxed some other structures of this formula and put them higher, and DFT didn't calculate them. The nearest is in space group Immm, and is estimated to lie about 100 meV per atom higher.", "No moments survive from a start with parallel spins.", "The band gap is direct, at the zone-boundary point k = (0, 0, 1). Here k is in the reciprocal axes of the conventional cell."]}, "run_times": {"relaxation_and_ground_state": ["r²SCAN single point, 2 runs (12 atoms): 6 s (75 k-points, spin-polarised) and 6 s (245 k-points) on 4 vCPUs (AMD EPYC).", "r²SCAN relaxation (12 atoms, 75 k-points, 6 steps): 6 s on 4 vCPUs (AMD EPYC).", "r²SCAN single point with band energies, 2 runs (12 atoms, 75 k-points): 5 s (bands at 3 k-points) and 8 s (bands at 40 k-points) on 4 vCPUs.", "Together these used 2.1 vCPU-minutes."]}}